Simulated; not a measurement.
{"formula": "CuAuGa", "space_group": "P4_2/mmc", "property": "Bader charges", "method": {"name": "r²SCAN, with Bader's analysis of the density", "program": "our DFT code", "known_error": "In our tests on over 100 crystals, our DFT code's and VASP's mean charges of an element differed by 0.01 e in the median, and by about 0.3 e at most, in perchlorates, where our DFT code's match a calculation with all the electrons."}, "notes": ["A Bader charge is not an oxidation state: in a salt it's usually smaller, and in an alloy it also counts how the atoms share the space.", "Our own script averages the atoms' charges, and gives any maximum of the density on a bond between two like atoms of a non-metal or metalloid to those atoms.", "Electrons between the atoms, as in an electride, count as an atom's unless the density has a maximum there.", "The values leave out spin–orbit coupling."], "structure": {"cell": {"a": 4.428, "c": 5.255}, "sites": [["Cu", "2e", 0, 0, 0.25], ["Au", "2c", 0, 0.5, 0], ["Ga", "2d", 0, 0.5, 0.5]], "relaxed_in": "r²SCAN", "starting_structure": "a calculated one from the Alexandria database"}, "values": {"mean_charges_e": {"Cu": 0.1, "Au": -0.63, "Ga": 0.53}, "mean_basin_volumes_Å3": {"Cu": 11.5, "Au": 24.3, "Ga": 15.7}}, "ground_state": {"method": "r²SCAN", "program": "our DFT code", "energy_above_hull_meV_per_atom": 79, "magnetic_order": "none"}, "run_times": {"this_property": ["Our DFT code, r²SCAN single point with Bader charges (6 atoms, 864 k-points): 10 s on 4 vCPUs (AMD EPYC)."]}}